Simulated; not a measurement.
{"material": "amorphous Ti₀.₉Nd₀.₁O₁.₉₅ on InGaAs₂", "family": "amorphous insulators on silicon, germanium and other cubic channels", "design": {"channel": "InGaAs2", "host": "Ti", "guest": "Nd", "share": 0.1, "nitrogen": 0}, "what": "one periodic stack of amorphous Ti₀.₉Nd₀.₁O₁.₉₅ and InGaAs₂(001), with two interfaces", "formula": "Ga24In24Nd4Ti40As40O98", "method": "A stack is periodic, with two abrupt interfaces on InGaAs₂(001), and has no native oxide, interlayer, hydrogen or fixed charge. Both of the channel's faces end in Ga and In. The insulator has just enough extra anions to take the electrons of the faces' cut bonds. The channel is an unstrained, ordered cell of eight atoms, and not a random alloy. The insulator was melted and quenched between the faces by the learned potential PET-MAD, with every mass set to 25 u, under restraints that keep the channel whole, its back bonds free of anions, the anions apart and the film unpolarised. Then r²SCAN relaxed it for up to about eight steps at one k-point, with the channel's inner planes held, and lined up the two sides by the potentials at their atoms. The insulator's edges are medians over 6 cells of the glass alone, which PET-MAD quenched and r²SCAN relaxed. They are from PBE0 with 1/ε∞ of exact exchange, in one snapshot of PET-MAD's zero-point and 300 K vibrations. The channel's edges are HSE06's at r²SCAN's lattice, with the valence edge raised as spin–orbit coupling raises r²SCAN's. The code is our DFT code, but for the channel's lattice and spin–orbit shift and the glass's ε∞, which are VASP's.", "check_against_measurements": {"summary": "This method failed its check, against internal photoemission from one group on 12 channels and photoemission from seven groups on silicon. Between channels, a change in the insulator's conduction edge over the channel's valence edge was 0.68 eV off (root mean square), where 0.5 was allowed and predicting no change gives 0.70. A change of insulator was 0.69 eV off for electrons, against 0.64, and 0.87 for holes, against 0.92. Without silica, both were about twice as far off as predicting no change. Against internal photoemission, the conduction edges of insulators other than silica lay 0.5 eV too low on silicon, on average, and 0.5 eV too high on germanium. Barriers for holes were 0.7 eV too high on average, and Al₂O₃'s and HfO₂'s on silicon 0.9 to 2.3 eV too high. Nine of the alloy channels weren't compared, SiGe among them. The channel's gap, which the barrier for electrons subtracts, is unchecked, as are the density, the permittivity and the bonds.", "properties": {}}, "known_limit": "Where our DFT code holds a lanthanide's 4f shell in the core, it uses pslibrary's PAW files with an added f projector. That projector was set by agreement with VASP, so a repeat in VASP isn't wholly independent.", "caveats": ["The potential feels no long-range field, and it sets where the ions near the interface end up, and so the interface's dipole. Melting eight pairs again in r²SCAN moved their mean barriers by up to 0.7 eV, and the standard errors leave that out.", "A stack has a gap if r²SCAN gives it over 0.3 eV at its one k-point. The others are averaged in, and the mean is unsound if they are the majority.", "The learned potential treated Nd as La. DFT has Nd with its 4f shell in the core, so the edges leave out any 4f levels.", "By our own rule, a cell is partly crystallised if its cations' strongest Bragg peak is over half a perfect crystal's. Glassy ones have 0.15 to 0.4 of it, and some lie between.", "The hybrid's gaps of these glasses can miss those of real films by about 2 eV either way. Silica's is 9.9 eV against a measured 8.9 (Afanas'ev and Stesmans, 2000)."], "this_stack": {"electron_barrier_ev": 1.741, "hole_barrier_ev": 2.279, "r2scan_gap_at_one_k_point_ev": 1.432}, "mean_of_all_stacks": {"electron_barrier_ev": 1.483, "hole_barrier_ev": 2.534, "percent_with_a_gap": 100.0}, "partly_crystallised": false, "strongest_bragg_peak_of_the_cations": 0.216, "mean_atom_of_the_channel_faces": {"bonds_to_insulator_anions": 2.188, "bonds_to_insulator_cations": 0.312, "bonds_along_the_face": 0.0, "share_with_under_four_bonds": 0.0}, "largest_force_left_ev_angstrom": 0.048, "quench_ps": 13.8, "structure_from_learned_potential": {"lattice_angstrom": [[11.782, 0.0, 0.0], [0.0, 11.782, 0.0], [0.0, 0.0, 30.478]], "sites_fractional": [["Ga", 0.9421, 0.0027, 0.4941], ["In", 0.2724, 0.2629, 0.4863], ["Ga", 0.0002, 0.4956, 0.482], ["In", 0.2125, 0.7345, 0.4976], ["Ga", 0.4993, 0.0114, 0.4821], ["In", 0.7038, 0.2246, 0.4777], ["Ga", 0.4607, 0.5116, 0.4798], ["In", 0.7596, 0.7604, 0.4868], ["As", 0.1109, 0.3602, 0.437], ["As", 0.3869, 0.1321, 0.4325], ["As", 0.0974, 0.8821, 0.4473], ["As", 0.3598, 0.6433, 0.4333], ["As", 0.5943, 0.3806, 0.4352], ["As", 0.8665, 0.1233, 0.4343], ["As", 0.6074, 0.8674, 0.4384], ["As", 0.8847, 0.6274, 0.437], ["Ga", 0.9951, 0.2441, 0.3868], ["In", 0.243, 0.9942, 0.3912], ["Ga", 0.0011, 0.7542, 0.3895], ["In", 0.2434, 0.4949, 0.3877], ["Ga", 0.4993, 0.2524, 0.384], ["In", 0.7402, 0.99, 0.3866], ["Ga", 0.4945, 0.7472, 0.3867], ["In", 0.7465, 0.4976, 0.389], ["As", 0.1151, 0.125, 0.3382], ["As", 0.385, 0.375, 0.3382], ["As", 0.1151, 0.625, 0.3382], ["As", 0.385, 0.875, 0.3382], ["As", 0.6151, 0.125, 0.3382], ["As", 0.885, 0.375, 0.3382], ["As", 0.6151, 0.625, 0.3382], ["As", 0.885, 0.875, 0.3382], ["Ga", 0.0, 0.0, 0.2899], ["In", 0.25, 0.25, 0.2899], ["Ga", 0.0, 0.5, 0.2899], ["In", 0.25, 0.75, 0.2899], ["Ga", 0.5, 0.0, 0.2899], ["In", 0.75, 0.25, 0.2899], ["Ga", 0.5, 0.5, 0.2899], ["In", 0.75, 0.75, 0.2899], ["As", 0.1151, 0.375, 0.2416], ["As", 0.385, 0.125, 0.2416], ["As", 0.1151, 0.875, 0.2416], ["As", 0.385, 0.625, 0.2416], ["As", 0.6151, 0.375, 0.2416], ["As", 0.885, 0.125, 0.2416], ["As", 0.6151, 0.875, 0.2416], ["As", 0.885, 0.625, 0.2416], ["Ga", 0.0, 0.25, 0.1933], ["In", 0.25, 0.0, 0.1933], ["Ga", 0.0, 0.75, 0.1933], ["In", 0.25, 0.5, 0.1933], ["Ga", 0.5, 0.25, 0.1933], ["In", 0.75, 0.0, 0.1933], ["Ga", 0.5, 0.75, 0.1933], ["In", 0.75, 0.5, 0.1933], ["As", 0.1151, 0.125, 0.145], ["As", 0.385, 0.375, 0.145], ["As", 0.1151, 0.625, 0.145], ["As", 0.385, 0.875, 0.145], ["As", 0.6151, 0.125, 0.145], ["As", 0.885, 0.375, 0.145], ["As", 0.6151, 0.625, 0.145], ["As", 0.885, 0.875, 0.145], ["Ga", 0.0033, 0.0023, 0.0984], ["In", 0.2625, 0.2408, 0.0942], ["Ga", 0.0027, 0.4974, 0.0994], ["In", 0.2494, 0.7581, 0.0935], ["Ga", 0.4972, 0.9974, 0.0958], ["In", 0.7427, 0.2604, 0.0977], ["Ga", 0.5011, 0.5011, 0.0939], ["In", 0.7521, 0.7453, 0.0964], ["As", 0.128, 0.3855, 0.0518], ["As", 0.3814, 0.1032, 0.0419], ["As", 0.1053, 0.8854, 0.0441], ["As", 0.3999, 0.6407, 0.0446], ["As", 0.6163, 0.3728, 0.0416], ["As", 0.8988, 0.1459, 0.0564], ["As", 0.6167, 0.8717, 0.0486], ["As", 0.8899, 0.6164, 0.0507], ["Ga", 0.0055, 0.2686, 0.0055], ["In", 0.212, 0.0066, 0.9826], ["Ga", 0.9997, 0.74, 0.0009], ["In", 0.2247, 0.5487, 0.0082], ["Ga", 0.5337, 0.2029, 0.0012], ["In", 0.7669, 0.01, 0.0187], ["Ga", 0.5268, 0.7505, 0.9897], ["In", 0.7698, 0.4919, 0.9963], ["O", 0.4896, 0.1606, 0.6886], ["Ti", 0.3975, 0.1951, 0.7991], ["Ti", 0.4558, 0.5158, 0.6662], ["Ti", 0.0878, 0.812, 0.7111], ["O", 0.6673, 0.9304, 0.5897], ["O", 0.8369, 0.0053, 0.9559], ["O", 0.1911, 0.9097, 0.9201], ["O", 0.6682, 0.8659, 0.9268], ["Ti", 0.7572, 0.5156, 0.87], ["Ti", 0.1987, 0.5666, 0.6578], ["O", 0.9003, 0.32, 0.6056], ["O", 0.1034, 0.4363, 0.663], ["O", 0.3734, 0.9013, 0.8628], ["O", 0.3294, 0.6951, 0.652], ["O", 0.9309, 0.803, 0.6993], ["Ti", 0.3465, 0.4863, 0.8028], ["O", 0.4294, 0.8519, 0.7591], ["O", 0.5391, 0.3937, 0.6804], ["O", 0.1542, 0.1724, 0.7079], ["O", 0.5632, 0.238, 0.6043], ["O", 0.9538, 0.1191, 0.5354], ["O", 0.4783, 0.2548, 0.9495], ["O", 0.5192, 0.2819, 0.767], ["O", 0.1058, 0.1692, 0.9761], ["O", 0.7812, 0.7701, 0.6361], ["O", 0.2825, 0.1714, 0.5449], ["Ti", 0.7557, 0.7283, 0.9342], ["O", 0.8222, 0.5507, 0.9326], ["O", 0.2877, 0.3046, 0.9019], ["Nd", 0.1176, 0.3566, 0.7437], ["O", 0.4925, 0.8655, 0.6723], ["O", 0.7545, 0.112, 0.8814], ["Ti", 0.2316, 0.007, 0.8684], ["O", 0.3103, 0.3353, 0.7911], ["Ti", 0.414, 0.1957, 0.9031], ["O", 0.7635, 0.9362, 0.7265], ["Ti", 0.5941, 0.2818, 0.7163], ["O", 0.8411, 0.8031, 0.8039], ["O", 0.705, 0.2436, 0.8193], ["O", 0.2924, 0.1018, 0.9304], ["O", 0.9202, 0.3777, 0.9752], ["O", 0.3491, 0.4204, 0.5074], ["O", 0.3331, 0.3031, 0.6259], ["O", 0.2936, 0.0978, 0.6217], ["O", 0.1882, 0.528, 0.7759], ["O", 0.6479, 0.9321, 0.8447], ["Ti", 0.4046, 0.7527, 0.7044], ["Ti", 0.3987, 0.7826, 0.8115], ["O", 0.5242, 0.7576, 0.8471], ["O", 0.3206, 0.106, 0.762], ["O", 0.9408, 0.0901, 0.677], ["Ti", 0.71, 0.0297, 0.9284], ["O", 0.0876, 0.6772, 0.6699], ["O", 0.5054, 0.2425, 0.8547], ["O", 0.4993, 0.636, 0.7027], ["O", 0.8861, 0.7663, 0.9601], ["Nd", 0.915, 0.2209, 0.8317], ["O", 0.837, 0.6181, 0.7382], ["Ti", 0.2182, 0.2368, 0.5961], ["O", 0.9666, 0.7569, 0.595], ["O", 0.7488, 0.5014, 0.8093], ["O", 0.0799, 0.5494, 0.9038], ["O", 0.6473, 0.1079, 0.9798], ["Ti", 0.1624, 0.2052, 0.9199], ["Ti", 0.3393, 0.7134, 0.5897], ["O", 0.727, 0.7228, 0.5527], ["Ti", 0.6263, 0.3845, 0.8078], ["Ti", 0.2379, 0.4957, 0.5439], ["Ti", 0.8063, 0.3878, 0.5629], ["Ti", 0.9198, 0.7033, 0.6481], ["Nd", 0.2464, 0.7279, 0.9113], ["O", 0.5118, 0.7477, 0.5856], ["O", 0.7372, 0.6848, 0.8735], ["O", 0.4924, 0.047, 0.5972], ["Nd", 0.5652, 0.9885, 0.7319], ["O", 0.8827, 0.1095, 0.7736], ["O", 0.6407, 0.4306, 0.8731], ["O", 0.3823, 0.9635, 0.5166], ["O", 0.3397, 0.6363, 0.5353], ["O", 0.0812, 0.3415, 0.9144], ["O", 0.1893, 0.7646, 0.5692], ["Ti", 0.6071, 0.6059, 0.5702], ["O", 0.245, 0.7554, 0.7257], ["O", 0.4978, 0.4719, 0.8073], ["O", 0.1229, 0.9106, 0.6497], ["O", 0.1274, 0.5651, 0.5094], ["O", 0.0958, 0.1982, 0.7911], ["O", 0.3568, 0.8772, 0.5983], ["Ti", 0.0921, 0.0712, 0.6718], ["Ti", 0.8118, 0.7765, 0.7478], ["Ti", 0.6914, 0.7934, 0.8262], ["O", 0.1018, 0.9695, 0.7273], ["O", 0.2924, 0.5186, 0.8577], ["O", 0.1018, 0.1136, 0.8813], ["Ti", 0.3071, 0.0109, 0.5655], ["O", 0.6992, 0.1579, 0.7145], ["O", 0.883, 0.4084, 0.8741], ["Ti", 0.5147, 0.8877, 0.8897], ["O", 0.7744, 0.1229, 0.6031], ["O", 0.6547, 0.6638, 0.9739], ["O", 0.9362, 0.9618, 0.597], ["O", 0.1733, 0.9791, 0.8161], ["Ti", 0.6182, 0.1275, 0.8444], ["O", 0.4497, 0.8042, 0.9399], ["O", 0.1575, 0.9766, 0.5588], ["O", 0.5691, 0.5682, 0.5165], ["O", 0.7123, 0.4967, 0.5838], ["O", 0.1731, 0.3625, 0.5605], ["O", 0.8965, 0.5526, 0.6389], ["O", 0.8965, 0.4392, 0.5202], ["O", 0.2378, 0.5583, 0.6006], ["Ti", 0.638, 0.1269, 0.576], ["O", 0.3273, 0.1261, 0.8489], ["Ti", 0.8308, 0.076, 0.7218], ["O", 0.4898, 0.5485, 0.6097], ["Ti", 0.1658, 0.078, 0.767], ["O", 0.9465, 0.395, 0.7855], ["Ti", 0.9621, 0.4554, 0.9204], ["O", 0.2835, 0.5228, 0.9447], ["O", 0.9041, 0.385, 0.7042], ["O", 0.5325, 0.0508, 0.899], ["Ti", 0.4366, 0.1814, 0.6336], ["Ti", 0.085, 0.8713, 0.5944], ["O", 0.7219, 0.2701, 0.5425], ["O", 0.372, 0.6463, 0.782], ["O", 0.8546, 0.8894, 0.5189], ["O", 0.6967, 0.3851, 0.747], ["Ti", 0.8, 0.8452, 0.5841], ["Ti", 0.5167, 0.8878, 0.6116], ["O", 0.6063, 0.0975, 0.5132], ["Ti", 0.1964, 0.6812, 0.7783], ["O", 0.2424, 0.75, 0.831], ["Ti", 0.9282, 0.1187, 0.5929], ["O", 0.5303, 0.0808, 0.7981], ["O", 0.6585, 0.774, 0.7679], ["O", 0.1351, 0.6851, 0.9789], ["O", 0.0803, 0.1659, 0.6182], ["Ti", 0.9512, 0.4157, 0.6503], ["O", 0.3087, 0.4961, 0.6902], ["Ti", 0.2143, 0.4502, 0.9016], ["Ti", 0.835, 0.467, 0.754], ["O", 0.0609, 0.7457, 0.7645]]}, "structure_after_r2scan": {"lattice_angstrom": [[11.782, 0.0, 0.0], [0.0, 11.782, 0.0], [0.0, 0.0, 30.478]], "sites_fractional": [["Ga", 0.9448, 0.9957, 0.4948], ["In", 0.2694, 0.261, 0.4855], ["Ga", 0.0018, 0.4926, 0.4811], ["In", 0.2135, 0.7272, 0.4971], ["Ga", 0.4995, 0.0115, 0.4798], ["In", 0.7078, 0.2245, 0.4764], ["Ga", 0.4609, 0.5071, 0.4801], ["In", 0.7603, 0.7572, 0.4852], ["As", 0.1106, 0.3579, 0.436], ["As", 0.3859, 0.1331, 0.4314], ["As", 0.0984, 0.8771, 0.4468], ["As", 0.3619, 0.6418, 0.4336], ["As", 0.595, 0.3788, 0.4348], ["As", 0.8707, 0.1215, 0.435], ["As", 0.6075, 0.8653, 0.4378], ["As", 0.8864, 0.6252, 0.4362], ["Ga", 0.9941, 0.2431, 0.3863], ["In", 0.2421, 0.9929, 0.3916], ["Ga", 0.0015, 0.7534, 0.3891], ["In", 0.2438, 0.4947, 0.388], ["Ga", 0.4995, 0.2522, 0.3836], ["In", 0.7413, 0.9906, 0.3871], ["Ga", 0.4942, 0.7463, 0.3864], ["In", 0.7464, 0.497, 0.389], ["As", 0.1151, 0.125, 0.3382], ["As", 0.385, 0.375, 0.3382], ["As", 0.1151, 0.625, 0.3382], ["As", 0.385, 0.875, 0.3382], ["As", 0.6151, 0.125, 0.3382], ["As", 0.885, 0.375, 0.3382], ["As", 0.6151, 0.625, 0.3382], ["As", 0.885, 0.875, 0.3382], ["Ga", 0.0, 0.0, 0.2899], ["In", 0.25, 0.25, 0.2899], ["Ga", 0.0, 0.5, 0.2899], ["In", 0.25, 0.75, 0.2899], ["Ga", 0.5, 0.0, 0.2899], ["In", 0.75, 0.25, 0.2899], ["Ga", 0.5, 0.5, 0.2899], ["In", 0.75, 0.75, 0.2899], ["As", 0.1151, 0.375, 0.2416], ["As", 0.385, 0.125, 0.2416], ["As", 0.1151, 0.875, 0.2416], ["As", 0.385, 0.625, 0.2416], ["As", 0.6151, 0.375, 0.2416], ["As", 0.885, 0.125, 0.2416], ["As", 0.6151, 0.875, 0.2416], ["As", 0.885, 0.625, 0.2416], ["Ga", 0.0, 0.25, 0.1933], ["In", 0.25, 0.0, 0.1933], ["Ga", 0.0, 0.75, 0.1933], ["In", 0.25, 0.5, 0.1933], ["Ga", 0.5, 0.25, 0.1933], ["In", 0.75, 0.0, 0.1933], ["Ga", 0.5, 0.75, 0.1933], ["In", 0.75, 0.5, 0.1933], ["As", 0.1151, 0.125, 0.145], ["As", 0.385, 0.375, 0.145], ["As", 0.1151, 0.625, 0.145], ["As", 0.385, 0.875, 0.145], ["As", 0.6151, 0.125, 0.145], ["As", 0.885, 0.375, 0.145], ["As", 0.6151, 0.625, 0.145], ["As", 0.885, 0.875, 0.145], ["Ga", 0.0045, 0.0001, 0.0979], ["In", 0.2631, 0.24, 0.0938], ["Ga", 0.0042, 0.4963, 0.0983], ["In", 0.2504, 0.7563, 0.0934], ["Ga", 0.4983, 0.9955, 0.0951], ["In", 0.743, 0.2597, 0.0973], ["Ga", 0.5017, 0.4993, 0.0936], ["In", 0.7544, 0.7427, 0.0957], ["As", 0.1303, 0.3845, 0.0502], ["As", 0.382, 0.1013, 0.0409], ["As", 0.1057, 0.8808, 0.0434], ["As", 0.4009, 0.6385, 0.044], ["As", 0.6149, 0.3691, 0.0403], ["As", 0.9001, 0.1437, 0.0563], ["As", 0.6169, 0.8673, 0.0475], ["As", 0.893, 0.6148, 0.0487], ["Ga", 0.0093, 0.2625, 0.0051], ["In", 0.2166, 0.001, 0.9827], ["Ga", 0.004, 0.7358, 0.9973], ["In", 0.2276, 0.5472, 0.0052], ["Ga", 0.5354, 0.1981, 0.9988], ["In", 0.7662, 0.0084, 0.0188], ["Ga", 0.529, 0.7432, 0.9883], ["In", 0.7731, 0.4842, 0.9966], ["O", 0.4927, 0.1467, 0.6861], ["Ti", 0.3965, 0.1798, 0.7968], ["Ti", 0.4701, 0.5045, 0.6659], ["Ti", 0.0889, 0.7948, 0.7119], ["O", 0.6738, 0.9047, 0.5935], ["O", 0.8375, 0.9929, 0.9564], ["O", 0.1952, 0.9045, 0.9203], ["O", 0.6706, 0.8544, 0.9237], ["Ti", 0.756, 0.4954, 0.8706], ["Ti", 0.2047, 0.5531, 0.6583], ["O", 0.9043, 0.3058, 0.606], ["O", 0.1128, 0.4203, 0.666], ["O", 0.3739, 0.8881, 0.8618], ["O", 0.3287, 0.6937, 0.6506], ["O", 0.9308, 0.7829, 0.6993], ["Ti", 0.3454, 0.4681, 0.7996], ["O", 0.4362, 0.8366, 0.7576], ["O", 0.5508, 0.3795, 0.6795], ["O", 0.1454, 0.1602, 0.7086], ["O", 0.552, 0.2441, 0.5999], ["O", 0.949, 0.1125, 0.5363], ["O", 0.4828, 0.2479, 0.9463], ["O", 0.5171, 0.266, 0.765], ["O", 0.1095, 0.1603, 0.9765], ["O", 0.7852, 0.7426, 0.6351], ["O", 0.278, 0.1628, 0.5422], ["Ti", 0.7569, 0.7168, 0.9326], ["O", 0.8228, 0.5381, 0.9315], ["O", 0.2889, 0.298, 0.9], ["Nd", 0.1104, 0.3381, 0.7458], ["O", 0.4919, 0.8597, 0.671], ["O", 0.7592, 0.0921, 0.879], ["Ti", 0.2313, 0.9985, 0.8688], ["O", 0.3064, 0.3176, 0.7878], ["Ti", 0.4138, 0.1925, 0.9003], ["O", 0.752, 0.9128, 0.7266], ["Ti", 0.5978, 0.266, 0.7159], ["O", 0.8411, 0.7909, 0.8026], ["O", 0.7063, 0.2233, 0.818], ["O", 0.2961, 0.0965, 0.9294], ["O", 0.9195, 0.3689, 0.9753], ["O", 0.3493, 0.415, 0.5066], ["O", 0.3286, 0.2896, 0.6263], ["O", 0.3003, 0.0859, 0.6161], ["O", 0.1909, 0.5119, 0.7703], ["O", 0.6433, 0.9173, 0.8406], ["Ti", 0.4076, 0.7438, 0.7024], ["Ti", 0.4021, 0.7668, 0.8102], ["O", 0.5239, 0.7427, 0.847], ["O", 0.3172, 0.0885, 0.7605], ["O", 0.9316, 0.0738, 0.6767], ["Ti", 0.7125, 0.0185, 0.9277], ["O", 0.0932, 0.6661, 0.6695], ["O", 0.5078, 0.2295, 0.8506], ["O", 0.5065, 0.6309, 0.7002], ["O", 0.8885, 0.7562, 0.9566], ["Nd", 0.9124, 0.2007, 0.8313], ["O", 0.8408, 0.596, 0.7399], ["Ti", 0.2167, 0.2248, 0.5955], ["O", 0.9699, 0.7451, 0.5945], ["O", 0.7486, 0.4785, 0.8104], ["O", 0.0769, 0.5381, 0.9012], ["O", 0.6478, 0.1007, 0.978], ["Ti", 0.1661, 0.1983, 0.9206], ["Ti", 0.3395, 0.7115, 0.5891], ["O", 0.7307, 0.7126, 0.5504], ["Ti", 0.6231, 0.3627, 0.8098], ["Ti", 0.2379, 0.4886, 0.5437], ["Ti", 0.8139, 0.3835, 0.5637], ["Ti", 0.9248, 0.6857, 0.6474], ["Nd", 0.2592, 0.7257, 0.9104], ["O", 0.5123, 0.7388, 0.5848], ["O", 0.7363, 0.6663, 0.8722], ["O", 0.509, 0.0425, 0.5963], ["Nd", 0.56, 0.9805, 0.7282], ["O", 0.8811, 0.0832, 0.774], ["O", 0.6391, 0.4102, 0.874], ["O", 0.3809, 0.9588, 0.5125], ["O", 0.3398, 0.6282, 0.536], ["O", 0.0865, 0.3359, 0.9189], ["O", 0.1898, 0.7585, 0.5682], ["Ti", 0.6113, 0.5989, 0.57], ["O", 0.247, 0.7426, 0.7263], ["O", 0.4966, 0.4528, 0.806], ["O", 0.1218, 0.9034, 0.6479], ["O", 0.1287, 0.5605, 0.5089], ["O", 0.0914, 0.1801, 0.7922], ["O", 0.3615, 0.8744, 0.5937], ["Ti", 0.0831, 0.0579, 0.6729], ["Ti", 0.8091, 0.754, 0.7476], ["Ti", 0.6939, 0.7749, 0.8257], ["O", 0.0985, 0.954, 0.7272], ["O", 0.2859, 0.5008, 0.8532], ["O", 0.1033, 0.1096, 0.881], ["Ti", 0.3, 0.0023, 0.5604], ["O", 0.698, 0.1363, 0.7157], ["O", 0.8821, 0.3864, 0.8751], ["Ti", 0.5167, 0.8765, 0.8874], ["O", 0.767, 0.1157, 0.6016], ["O", 0.6561, 0.6558, 0.9726], ["O", 0.9322, 0.9519, 0.5966], ["O", 0.1713, 0.9654, 0.817], ["Ti", 0.6184, 0.1053, 0.8421], ["O", 0.4495, 0.7924, 0.9383], ["O", 0.1504, 0.9674, 0.5548], ["O", 0.5708, 0.5612, 0.5167], ["O", 0.7194, 0.4917, 0.5837], ["O", 0.1755, 0.352, 0.5588], ["O", 0.91, 0.5326, 0.6373], ["O", 0.9016, 0.4342, 0.5203], ["O", 0.2357, 0.5471, 0.6009], ["Ti", 0.6347, 0.1371, 0.573], ["O", 0.3293, 0.1147, 0.8479], ["Ti", 0.8261, 0.0505, 0.7228], ["O", 0.4979, 0.5378, 0.6095], ["Ti", 0.1629, 0.0617, 0.7674], ["O", 0.9448, 0.3706, 0.7876], ["Ti", 0.9621, 0.4428, 0.9201], ["O", 0.2866, 0.5253, 0.941], ["O", 0.9125, 0.3693, 0.7055], ["O", 0.5366, 0.0383, 0.8964], ["Ti", 0.4379, 0.1714, 0.6312], ["Ti", 0.0821, 0.8641, 0.5933], ["O", 0.7248, 0.2707, 0.5414], ["O", 0.3738, 0.6302, 0.7815], ["O", 0.8575, 0.8808, 0.5182], ["O", 0.6998, 0.3634, 0.7475], ["Ti", 0.8054, 0.8283, 0.5841], ["Ti", 0.5219, 0.8805, 0.6103], ["O", 0.606, 0.0983, 0.5111], ["Ti", 0.1997, 0.6649, 0.7783], ["O", 0.2463, 0.7334, 0.8313], ["Ti", 0.9227, 0.1102, 0.5935], ["O", 0.5274, 0.0653, 0.7955], ["O", 0.6613, 0.7371, 0.7696], ["O", 0.1399, 0.6833, 0.975], ["O", 0.08, 0.1509, 0.6189], ["Ti", 0.9615, 0.397, 0.6515], ["O", 0.3238, 0.4878, 0.6871], ["Ti", 0.2121, 0.4455, 0.9006], ["Ti", 0.8353, 0.4453, 0.7557], ["O", 0.0634, 0.7295, 0.7648]]}, "definitions": "The barrier for holes is the channel's valence edge less the insulator's, and that for electrons is the insulator's conduction edge less the channel's. By our own rule, the glass's valence edge passes over one filled level for every 20 anions, which in oxides usually puts it 0.2 to 0.7 eV under the highest, and with nitrogen can put it further. Its conduction edge passes over up to as many empty levels that are spread over fewer than ten atoms.", "run_times": ["r²SCAN and HSE06 on the channel's crystal in our DFT code (8 atoms): 279 s on 16 vCPUs (AMD EPYC).", "melt, quench and vibrations of the glass with PET-MAD, 6 runs (103 atoms): 1,060 to 2,554 s each on 4 vCPUs (AMD EPYC, Intel Xeon).", "r²SCAN relaxation of the glass in our DFT code, 6 runs (103 atoms): 298 to 1,208 s each on 16 vCPUs (AMD EPYC, Intel Xeon).", "levels of the glass in our DFT code, once with HSE06 and twice with dielectric-dependent PBE0, 6 runs (103 atoms): 319 to 712 s each on 16 vCPUs (AMD EPYC, Intel Xeon).", "melt and quench of the insulator on the channel with PET-MAD, 10 runs (230 atoms): 731 to 1,534 s each on 16 vCPUs (AMD EPYC, Intel Xeon).", "r²SCAN relaxation of the stack in our DFT code, 10 runs (230 atoms): 352 to 694 s each on 16 vCPUs (Intel Xeon)."]}